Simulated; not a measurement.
{"material": "amorphous SiO₂/largely crystalline HfO₂ with an oxide layer of 50% Al and 50% La", "family": "dipole layers between amorphous silica and largely crystalline hafnia", "design": {"dopant": "Al", "codopant": "La", "share": 50}, "added_cations_1e14_per_cm2": {"Al": 3.63, "La": 3.63}, "method": "Learned potentials made this structure. NEP89 quenched the two films, and PET-MAD relaxed them, and then, with every mass set to 25 u, melted the middle of the stack at 5000 K, held it at 3200 K for 4.5 ps, cooled it to 1400 K in 9 ps and then to 100 K, and relaxed it. r²SCAN at 500 eV (PAW, Γ point, dipole correction) then relaxed it for up to 12 steps, towards 0.12 eV/Å. Atoms tagged 0 stayed where the potentials put them, and those tagged 2 moved as one body. The undoped stacks' and crystalline oxides' values were calculated beforehand in the DFT code, with the same PAW files. A threshold shift is the vacuum step of a blank, which is the same stack with a layer of HfO₂, less this stack's.", "check_against_measurements": "This method missed its check: for six elements, differences between mean shifts were 0.32 V off, where 0.25 was allowed and predicting no change gives 0.44. That supports a large change's direction, and not its size. The other quantities are unchecked. Measured with Al alone, in other stacks: +40 mV for each 10¹⁴/cm² (Suarez-Segovia et al., IEEE Electron Device Letters), and +0.12 V for 0.56 nm of its oxide (Zheng et al., IEEE Transactions on Electron Devices, 2022).", "limits": "There is no silicon channel, gate metal or fixed charge, and the layer was put at the interface by hand. The potentials have no explicit long-range electrostatics. PET-MAD's energies favour large dipoles more than r²SCAN's do, so it probably exaggerates differences between layers. The slab's free faces can set its gap. The melt's height is fixed by an assumed volume for each oxide, which the added thickness mostly repeats.", "note": "This is one small glass. Its step scatters from glass to glass by 0.6 to 1.2 V, depending on the layer, so only the mean of many is a prediction. A state's shares are as the DFT code divides it among the atoms, and another division would give other shares.", "zero_of_the_shifts": "The blank only adds HfO₂ to HfO₂, which should shift nothing, yet its vacuum step lies 0.26 ± 0.05 V from that of the stack with no layer, for an unknown cause. So the zero of these shifts is unsure by about that much, and those from the blank were mostly more negative than the measured ones.", "threshold_shift_of_all_cells_V": {"mean": -0.405, "standard_error": 0.08, "cells": 128, "mean_from_the_stack_with_no_layer": -0.14}, "r2SCAN": {"vacuum_step_hafnia_less_silica_eV": -0.874, "slab_gap_eV": 3.649, "highest_filled_state_shares": {"O": 0.94, "Si": 0.0, "Hf": 0.06, "La": 0.0, "Al": 0.0}, "lowest_empty_state_shares": {"O": 0.05, "Si": 0.0, "Hf": 0.0, "La": 0.95, "Al": 0.0}, "threshold_shift_V": -0.271, "largest_force_left_eV_per_angstrom": 0.075, "dopants": {"Al": {"effective_coordination_number": 3.93, "oxygen_bond_angstrom": 1.754, "share_of_its_oxygens_on_Si": 0.62, "share_of_its_oxygens_on_Hf": 0.44}, "La": {"effective_coordination_number": 4.93, "oxygen_bond_angstrom": 2.427, "share_of_its_oxygens_on_Si": 0.47, "share_of_its_oxygens_on_Hf": 0.59}}, "Si_O_Si_bridges": 39, "oxygens_on_one_Si": 18, "O_O_bonds": 0}, "structure_from_the_learned_potentials": {"cell_angstrom": [10.5, 10.5, 29.0], "elements": "O O O O O O O O O Si O O Si Si O Si Si Si O O O O O O O Si O O O O O Si O O O O O O O O O O Si Si Si O Si O O O Si O O O Si Si O O Si Si Si O Si O Si Si O O Si O Si Si O Hf O O Hf Hf Hf O O Hf Hf O O O O Hf O O O O Hf Hf Hf Hf Hf O O O O Hf Hf O O O Hf O Hf O O O Hf Hf O O Hf O O Hf O Hf O O O Hf Hf O O O O O O Hf O O O O O O O O O O La Al La O O Al O O O O La La Al O Al O O O O O", "tags": "01101110110101000101001000100111001000011100110111111101000100000100111121112212122111121122111111222112222212221121222222121221111122122212111111111111111111111111", "positions_angstrom": [[2.528, 2.356, 7.774], [1.244, 9.861, 9.585], [9.211, 10.296, 10.873], [9.384, 2.866, 5.501], [3.258, 2.977, 13.833], [10.358, 6.152, 19.962], [0.427, 7.253, 14.209], [5.701, 1.542, 8.159], [5.052, 1.289, 10.638], [1.546, 8.235, 9.724], [9.777, 0.232, 5.771], [2.63, 7.793, 10.805], [1.121, 2.605, 8.548], [1.965, 6.852, 14.494], [4.651, 5.591, 5.231], [5.046, 5.304, 8.386], [5.757, 1.38, 6.546], [10.092, 9.589, 9.728], [10.267, 6.33, 7.587], [7.356, 5.026, 11.362], [6.161, 8.542, 7.889], [0.676, 4.146, 8.391], [0.894, 1.823, 12.883], [8.3, 8.687, 6.219], [2.06, 7.514, 8.372], [2.782, 2.344, 6.155], [4.169, 9.839, 12.313], [6.246, 7.569, 5.446], [6.214, 5.723, 7.354], [7.457, 7.378, 10.073], [10.431, 7.974, 10.042], [8.343, 6.242, 10.842], [2.756, 3.814, 5.467], [6.211, 10.37, 6.072], [7.19, 2.587, 10.273], [10.495, 1.789, 7.706], [9.468, 9.701, 8.225], [2.093, 6.323, 6.062], [4.251, 1.66, 5.933], [5.528, 9.134, 10.257], [1.304, 2.183, 10.05], [6.683, 10.356, 12.348], [6.706, 8.83, 6.392], [8.045, 3.649, 6.088], [8.448, 2.563, 14.142], [9.445, 3.226, 11.353], [3.29, 5.213, 6.05], [0.184, 9.935, 16.032], [9.634, 3.655, 14.351], [5.043, 6.591, 9.405], [5.397, 10.332, 11.328], [5.205, 3.915, 9.349], [1.548, 4.185, 12.166], [9.082, 6.81, 12.179], [1.117, 7.121, 7.101], [7.882, 3.464, 11.456], [1.428, 1.684, 5.507], [7.371, 4.934, 5.259], [9.78, 4.975, 8.353], [4.338, 3.178, 15.035], [6.162, 5.963, 5.748], [6.855, 2.518, 6.111], [9.676, 9.382, 6.655], [8.59, 4.231, 7.528], [10.389, 1.69, 6.075], [6.07, 7.899, 9.374], [3.717, 4.89, 7.58], [0.492, 8.458, 6.409], [6.507, 1.47, 16.208], [9.289, 5.456, 9.801], [5.752, 2.349, 9.561], [9.388, 7.504, 13.618], [3.485, 9.11, 23.769], [5.767, 2.29, 19.588], [7.125, 5.62, 20.162], [3.567, 2.563, 19.578], [1.736, 2.709, 23.338], [1.737, 7.958, 23.336], [8.529, 7.016, 19.53], [6.988, 6.669, 23.705], [1.922, 0.428, 17.876], [3.485, 5.294, 22.238], [5.236, 7.957, 23.337], [2.564, 10.088, 14.949], [1.94, 5.49, 18.005], [7.63, 2.541, 15.604], [8.766, 8.996, 19.017], [10.49, 0.045, 22.238], [4.12, 9.069, 17.3], [1.194, 2.794, 18.442], [10.484, 3.86, 23.762], [5.235, 9.425, 21.949], [1.996, 1.355, 19.716], [4.91, 9.276, 19.274], [5.265, 6.15, 19.573], [1.961, 9.245, 16.841], [1.159, 3.457, 14.115], [6.86, 10.427, 15.863], [10.487, 6.67, 23.705], [3.488, 1.42, 23.711], [1.737, 4.174, 21.947], [0.738, 0.143, 14.055], [0.359, 1.5, 17.203], [8.739, 9.428, 21.945], [1.739, 1.447, 21.757], [8.74, 6.699, 21.751], [8.736, 2.707, 23.331], [10.487, 9.112, 23.762], [8.588, 0.655, 19.579], [6.984, 3.858, 23.758], [5.233, 1.446, 21.751], [6.988, 1.418, 23.702], [1.757, 6.723, 19.496], [3.306, 4.112, 18.271], [5.236, 6.696, 21.753], [3.736, 7.763, 19.664], [5.235, 2.708, 23.332], [8.736, 4.177, 21.944], [8.742, 1.449, 21.749], [10.486, 5.293, 22.236], [1.739, 6.696, 21.753], [6.987, 0.042, 22.236], [5.385, 4.122, 18.874], [3.486, 3.861, 23.764], [8.372, 7.033, 14.775], [6.986, 5.294, 22.236], [3.486, 0.043, 22.242], [0.064, 0.528, 20.077], [3.397, 5.325, 20.122], [7.683, 2.448, 19.62], [6.322, 7.881, 19.178], [3.522, 0.028, 20.124], [1.739, 9.422, 21.945], [8.738, 7.96, 23.333], [6.605, 0.073, 20.024], [3.486, 6.669, 23.708], [10.487, 1.419, 23.708], [5.234, 4.175, 21.942], [1.193, 8.192, 18.276], [6.987, 9.11, 23.762], [9.014, 0.917, 17.636], [3.627, 3.389, 16.451], [5.903, 1.575, 17.689], [3.039, 7.345, 13.35], [6.886, 5.686, 15.938], [8.459, 10.349, 12.458], [8.593, 8.944, 16.72], [2.594, 7.426, 15.89], [7.405, 3.003, 12.964], [0.615, 2.822, 11.446], [9.257, 9.133, 13.505], [8.988, 1.072, 13.714], [8.246, 6.662, 17.569], [4.734, 6.03, 17.533], [3.653, 4.974, 12.569], [4.893, 9.778, 14.643], [4.26, 7.39, 16.607], [5.227, 1.768, 15.156], [2.762, 8.744, 12.228], [0.963, 1.934, 15.414], [1.31, 9.539, 12.614], [5.174, 4.481, 14.506], [5.521, 7.596, 15.42], [2.133, 5.255, 14.496]]}, "structure_after_r2SCAN": {"cell_angstrom": [10.5, 10.5, 29.0], "elements": "O O O O O O O O O Si O O Si Si O Si Si Si O O O O O O O Si O O O O O Si O O O O O O O O O O Si Si Si O Si O O O Si O O O Si Si O O Si Si Si O Si O Si Si O O Si O Si Si O Hf O O Hf Hf Hf O O Hf Hf O O O O Hf O O O O Hf Hf Hf Hf Hf O O O O Hf Hf O O O Hf O Hf O O O Hf Hf O O Hf O O Hf O Hf O O O Hf Hf O O O O O O Hf O O O O O O O O O O La Al La O O Al O O O O La La Al O Al O O O O O", "tags": "01101110110101000101001000100111001000011100110111111101000100000100111121112212122111121122111111222112222212221121222222121221111122122212111111111111111111111111", "positions_angstrom": [[2.528, 2.356, 7.774], [1.246, 9.901, 9.528], [9.202, 10.375, 10.827], [9.384, 2.866, 5.501], [3.139, 3.148, 13.799], [10.114, 6.338, 19.954], [0.307, 7.423, 14.208], [5.701, 1.542, 8.159], [4.988, 1.325, 10.605], [1.545, 8.28, 9.704], [9.777, 0.232, 5.771], [2.625, 7.879, 10.803], [1.121, 2.605, 8.548], [1.832, 6.997, 14.504], [4.651, 5.591, 5.231], [5.046, 5.304, 8.386], [5.757, 1.38, 6.546], [10.098, 9.634, 9.723], [10.267, 6.33, 7.587], [7.335, 5.063, 11.29], [6.161, 8.542, 7.889], [0.676, 4.146, 8.391], [0.844, 1.947, 12.86], [8.3, 8.687, 6.219], [2.06, 7.514, 8.372], [2.782, 2.344, 6.155], [4.104, 9.911, 12.283], [6.246, 7.569, 5.446], [6.214, 5.723, 7.354], [7.438, 7.421, 10.061], [10.44, 8.025, 10.056], [8.33, 6.282, 10.818], [2.756, 3.814, 5.467], [6.211, 10.37, 6.072], [7.168, 2.599, 10.225], [10.495, 1.789, 7.706], [9.468, 9.701, 8.225], [2.093, 6.323, 6.062], [4.251, 1.66, 5.933], [5.474, 9.15, 10.246], [1.294, 2.204, 10.055], [6.631, 10.432, 12.283], [6.706, 8.83, 6.392], [8.045, 3.649, 6.088], [8.348, 2.668, 14.074], [9.396, 3.25, 11.299], [3.29, 5.213, 6.05], [0.015, 10.12, 15.979], [9.507, 3.786, 14.25], [5.028, 6.602, 9.394], [5.335, 10.373, 11.296], [5.193, 3.926, 9.33], [1.436, 4.314, 12.108], [9.028, 6.859, 12.171], [1.117, 7.121, 7.101], [7.838, 3.5, 11.397], [1.428, 1.684, 5.507], [7.371, 4.934, 5.259], [9.78, 4.975, 8.353], [4.194, 3.358, 15.017], [6.162, 5.963, 5.748], [6.855, 2.518, 6.111], [9.676, 9.382, 6.655], [8.59, 4.231, 7.528], [10.389, 1.69, 6.075], [6.043, 7.92, 9.376], [3.717, 4.89, 7.58], [0.492, 8.458, 6.409], [6.384, 1.646, 16.157], [9.298, 5.502, 9.788], [5.721, 2.364, 9.546], [9.281, 7.62, 13.589], [3.231, 9.36, 23.749], [5.558, 2.496, 19.537], [6.878, 5.838, 20.146], [3.348, 2.746, 19.508], [1.482, 2.959, 23.318], [1.483, 8.208, 23.316], [8.29, 7.206, 19.524], [6.734, 6.919, 23.685], [1.67, 0.597, 17.882], [3.231, 5.544, 22.218], [4.982, 8.207, 23.317], [2.42, 10.247, 14.931], [1.69, 5.672, 17.977], [7.544, 2.66, 15.537], [8.514, 9.186, 19.019], [10.236, 0.294, 22.218], [3.915, 9.282, 17.296], [0.957, 2.976, 18.38], [10.23, 4.11, 23.742], [4.981, 9.674, 21.929], [1.753, 1.576, 19.691], [4.661, 9.474, 19.293], [5.015, 6.347, 19.555], [1.771, 9.433, 16.829], [1.031, 3.601, 14.082], [6.71, 10.594, 15.826], [10.233, 6.92, 23.685], [3.234, 1.67, 23.691], [1.483, 4.423, 21.927], [0.629, 0.276, 14.001], [0.145, 1.672, 17.146], [8.484, 9.678, 21.925], [1.484, 1.697, 21.737], [8.486, 6.949, 21.731], [8.482, 2.957, 23.311], [10.233, 9.361, 23.742], [8.358, 0.843, 19.556], [6.729, 4.108, 23.738], [4.979, 1.695, 21.731], [6.733, 1.668, 23.682], [1.504, 6.913, 19.45], [3.081, 4.311, 18.229], [4.982, 6.946, 21.733], [3.466, 7.97, 19.632], [4.98, 2.958, 23.312], [8.482, 4.426, 21.924], [8.488, 1.698, 21.729], [10.232, 5.543, 22.216], [1.485, 6.945, 21.733], [6.732, 0.292, 22.216], [5.159, 4.331, 18.856], [3.232, 4.111, 23.744], [8.242, 7.18, 14.735], [6.731, 5.543, 22.216], [3.232, 0.293, 22.222], [-0.18, 0.733, 20.073], [3.145, 5.525, 20.087], [7.468, 2.652, 19.573], [6.067, 8.083, 19.144], [3.263, 0.242, 20.107], [1.485, 9.672, 21.925], [8.484, 8.21, 23.313], [6.349, 0.3, 19.995], [3.232, 6.918, 23.688], [10.233, 1.669, 23.688], [4.98, 4.425, 21.922], [0.916, 8.354, 18.192], [6.733, 9.359, 23.742], [8.814, 1.066, 17.617], [3.448, 3.56, 16.416], [5.775, 1.812, 17.623], [2.907, 7.479, 13.358], [6.715, 5.882, 15.928], [8.395, 10.458, 12.389], [8.45, 9.111, 16.715], [2.441, 7.6, 15.888], [7.299, 3.054, 12.885], [0.574, 2.904, 11.411], [9.156, 9.236, 13.425], [8.911, 1.181, 13.655], [8.048, 6.861, 17.56], [4.501, 6.222, 17.518], [3.509, 5.134, 12.528], [4.741, 9.954, 14.639], [4.091, 7.61, 16.618], [5.104, 1.964, 15.112], [2.666, 8.857, 12.218], [0.823, 2.1, 15.384], [1.221, 9.679, 12.552], [5.038, 4.665, 14.514], [5.368, 7.812, 15.447], [1.955, 5.4, 14.494]]}, "run_times": ["melt and quench of 2 cells with the learned potential PET-MAD, 64 runs (164 atoms): 2,289 to 4,539 s each on 4 vCPUs (AMD EPYC, Intel Xeon).", "r²SCAN relaxation, 128 runs (164 atoms): 127 to 995 s each on 16 vCPUs (AMD EPYC, Intel Xeon).", "HSE06 single point, 4 runs (164 atoms): 463 to 758 s each on 16 vCPUs (AMD EPYC)."]}